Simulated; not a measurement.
{"property": "adsorption energy", "adsorbate": "Al(NMe2)3", "adsorbate_name": "tris(dimethylamido)aluminium", "adsorbate_formula": "C6H18AlN3", "surface": "bare monoclinic ZrO₂(-111)", "series": ["Adsorption of compounds of Al on bare monoclinic ZrO₂(-111), changing the ligands", "Adsorption of Al(NMe2)3 on bare oxides, changing the oxide"], "definition": "The energy of the slab with one adsorbate, less those of the relaxed clean slab and the free adsorbate, so that a negative one means binding. It has no zero-point, thermal or spin–orbit term.", "method": "Plane-wave PAW DFT, with a dipole correction and Gaussian smearing of 0.01 eV, extrapolated to none. r²SCAN+rVV10 relaxed the slabs at a cutoff of 570 eV with the Γ point. rev-vdW-DF2, RPBE-D3, HSE06-D3 and ωB97M-V are self-consistent single points on those structures, at 510 eV (570 for ωB97M-V). D3 is the dftd3 library's, with zero damping for RPBE and Becke–Johnson damping for HSE06. The free adsorbate is in a box, at Γ, relaxed from a conformer that the learned potential OrbMol chose. The DFT code's cutoffs are the middle of a smooth edge, and its single points have its search for lower electronic states. The slab's runs have no spin, and that with the adsorbate was tested for a magnetic state.", "slab": "The slab was cut from the bulk crystal, with 3 trilayers, of which the lowest is held. Its back is bare and relaxed. Its cell has 72 O and 36 Zr, and one adsorbate on one side, which is 0.75 per nm².", "search": "The learned potential PET-MAD with D3 and another learned potential proposed poses from 240 starts and 48 further moves. DFT took a few steps in 10 trials, and went on to relax 1. The search was for the whole molecule, and didn't look for its reactions, whose products may lie much lower. Starts were put in contact, so a barrier may lie between the gas and a structure here.", "known_errors": "Against 25 measured energies of small molecules on bare MgO, TiO₂ and ZnO, r²SCAN+rVV10 passed our check. It missed them by 0.12 eV on average (20% of their mean), always binding too strongly, and changes between like cases by 0.08 eV (23%). The other methods' errors in the energies were 9% in rev-vdW-DF2, 17% in RPBE-D3, 24% in HSE06-D3 and 19% in ωB97M-V. None of those adsorbates had Al, so this case counts as unchecked. In 76 adsorptions of molecules on silicon and, less often, its oxide and nitride, mostly weak ones, the mean differences from our values corrected to CCSD(T) were 8% (0.05 eV) for r²SCAN+rVV10, 10% for rev-vdW-DF2, 12% for ωB97M-V, 15% for RPBE-D3 and 17% for HSE06-D3. In 70 random cases, two searches that were at least as thorough as this one differed by over 0.05 eV in five (by up to 1.2 eV, or about 50%), and in a sixth only one of them found a minimum with the molecule whole. So a lower structure is missed in a few per cent or more. In 25 cases, 1.3 to 2 times the area moved the energy by 0.02 eV on average (1%), and 0.19 at most. In 27 cases on nine crystalline faces, a slab half as thick again moved it by 0.01 eV on average (1%) and 0.08 at most, but on rutile TiO₂(110) the thickness moved it by up to 0.3 eV (12%).", "notes": ["The energies count from a single molecule, but its vapour can be largely dimers or larger clusters, from which it would bind less strongly."], "adsorption_energy_eV": {"r²SCAN+rVV10": -4.02, "rev-vdW-DF2": -3.54, "RPBE-D3": -3.47, "HSE06-D3": -4.28, "ωB97M-V": -4.23}, "agreement": "The 5 functionals agree on the sign. They span 0.81 eV, or 20% of r²SCAN+rVV10's value.", "log10_of_the_desorption_rate_per_s": {"about": "Only an estimate, which takes the binding energy for the barrier. Its prefactor of 1e16 per second is assumed, and could be off by two or three powers of ten. Each 0.1 eV of error in the energy is about another, and r²SCAN+rVV10 mostly binds too strongly, so the true rate is probably higher, and may lie outside the range. A reaction may come first.", "150 °C": {"r²SCAN+rVV10": -32, "range_over_the_functionals": [-35, -25]}, "300 °C": {"r²SCAN+rVV10": -19, "range_over_the_functionals": [-22, -15]}}, "in_r²SCAN+rVV10": {"geometry": {"about": "A bond here is a distance within 0.4 Å of the sum of two covalent radii, or 0.3 Å with H.", "binding": "2 of its N are each bonded to 1 Zr of the surface; its Al is bonded to 1 O of the surface.", "bonds_to_the_surface": {"adsorbate N (which had bonds to 2 C and 1 Al) to surface Zr (which had bonds to 6 O)": {"ang": [2.35, 2.39], "bond_index_ICOBI": [0.44, 0.39]}, "adsorbate Al (which had bonds to 3 N) to surface O (which had bonds to 2 Zr)": {"ang": [1.77], "bond_index_ICOBI": [0.6]}}, "height_of_its_lowest_N_over_the_outermost_O_ang": 1.25, "its_most_changed_bonds_free_and_adsorbed_ang": {"Al–N": [[1.777, 1.947], [1.777, 1.939], [1.777, 1.808]], "C–N": [[1.447, 1.481], [1.447, 1.478], [1.447, 1.476], [1.447, 1.462]]}, "largest_move_in_the_slab_but_for_H_ang": {"O": 0.18}, "shortest_distance_to_its_periodic_images_ang": 5.25}, "parts_of_the_energy_eV": {"straining_the_slab": 0.94, "straining_the_adsorbate": 2.05, "between_its_periodic_images_without_the_slab": -0.01, "joining_the_two_in_those_shapes": -7.0}, "rVV10's_term_within_the_whole_eV": -0.81, "bader_charges_e": {"net_on_the_adsorbate's_atoms": 0.2, "at_its_closest_bonds_before_and_after": {"adsorbate Al (which had bonds to 3 N)": [2.46, 2.52], "surface O (which had bonds to 2 Zr)": [-1.21, -1.46], "adsorbate N (which had bonds to 2 C and 1 Al)": [-1.51, -1.39], "surface Zr (which had bonds to 6 O)": [2.65, 2.66]}}, "dipole_of_the_free_adsorbate_debye": 0.0, "shift_of_the_vacuum_level_on_adsorption_eV": -0.33, "structure": {"about": "In Å, from the slab's nearest atom, with z along the outward normal.", "cell_ang": [[11.97, 0.0, 0.0], [-4.981, 11.115, 0.0], [0.0, 0.0, 33.0]], "adsorbate": ["Al -0.85 -0.67 1.40", "C 1.54 0.05 2.81", "N 0.28 -0.66 2.82", "C -0.09 -1.05 4.16", "H 2.35 -0.58 3.21", "H 1.81 0.34 1.80", "H 1.51 0.96 3.44", "H -1.06 -1.54 4.18", "H -0.15 -0.19 4.84", "H 0.64 -1.75 4.60", "C -1.37 1.94 2.14", "N -2.04 0.85 1.39", "C -3.45 0.86 1.78", "H -1.40 1.75 3.22", "H -1.87 2.89 1.94", "H -0.33 2.02 1.84", "H -3.92 1.82 1.56", "H -4.00 0.07 1.26", "H -3.57 0.67 2.86", "C -2.89 -2.60 1.95", "N -1.61 -2.45 1.23", "C -0.67 -3.45 1.78", "H -3.68 -2.04 1.46", "H -2.83 -2.26 2.99", "H -3.21 -3.65 1.97", "H 0.32 -3.33 1.31", "H -1.02 -4.47 1.59", "H -0.52 -3.33 2.85"], "nearest_atoms_of_the_slab": ["O 0.00 0.00 0.00", "Zr -1.64 1.14 -0.90", "Zr -2.16 -2.88 -1.06", "O -2.75 -0.80 -0.69", "O -3.37 -4.49 -0.46", "O -0.91 -4.68 -1.00", "O -2.71 3.03 -0.52", "O 2.95 -0.75 -0.50", "O -0.11 -2.34 -1.29", "O -0.23 2.72 -0.91", "Zr -4.65 -0.42 -1.49", "Zr 1.00 -4.13 -1.50", "O -5.67 3.88 -0.04", "O -5.79 1.39 -1.22", "Zr -2.21 -6.34 -0.95", "Zr -4.59 3.08 -1.50", "O -6.33 -3.55 -0.03", "O 2.89 -4.54 -0.59", "O -4.22 -2.46 -1.95", "O -6.55 -0.95 -0.92", "Zr 1.12 -0.71 -1.58", "Zr -1.49 4.55 -1.21", "O -3.41 1.20 -2.17", "Zr 4.16 0.81 -1.20", "O 3.54 2.86 -0.57"]}}, "orbital_levels_from_the_vacuum_eV": {"about": "A thin slab's edges differ from a thick crystal's, and may be those of either face. An empty level within 1.2 eV of the vacuum is left out.", "r²SCAN+rVV10": {"clean_slab_over_the_whole_zone": {"highest_filled": -6.85, "lowest_empty": -2.74}, "free_adsorbate": {"highest_filled": -4.85}, "with_the_adsorbate_on_the_mesh": {"highest_filled": -4.48, "lowest_empty": -2.39, "shares_of_those_on_the_adsorbate": [0.99, 0.0]}}, "HSE06": {"clean_slab_over_the_whole_zone": {"highest_filled": -7.54, "lowest_empty": -2.34}, "free_adsorbate": {"highest_filled": -5.53}, "with_the_adsorbate_on_the_mesh": {"highest_filled": -5.13, "lowest_empty": -2.01, "shares_of_those_on_the_adsorbate": [0.99, 0.0]}}}, "runs_below": "They are those on the slab with its adsorbate, and any that ran out of memory. The references' had like inputs, and are left out with their warnings. The first steps were stopped after six on purpose, which the DFT code can call a failure.", "run_times": ["run in the DFT code that needed more memory, 3 runs: 45 to 2,665 s each on 8 vCPUs (AMD EPYC, Intel Xeon).", "relaxations with a learned potential, and not DFT (136 atoms): 61 s on one shared H100.", "search for poses with the learned potential PET-MAD-S 1.6.0 and D3 (136 atoms): 2,448 s on 16 vCPUs (AMD EPYC).", "r²SCAN+rVV10 first steps from several poses in the DFT code, 3 runs (136 atoms): 431 to 630 s each on 8 vCPUs (AMD EPYC, Intel Xeon).", "r²SCAN+rVV10 relaxation (136 atoms): 38 s on 8 vCPUs (AMD EPYC).", "r²SCAN+rVV10 single point (136 atoms): 184 s on 16 vCPUs (AMD EPYC).", "rev-vdW-DF2 and RPBE single points (136 atoms): 148 s on 8 vCPUs (Intel Xeon).", "HSE06 single point (136 atoms): 1,590 s on 8 vCPUs (Intel Xeon).", "ωB97M-V single point (136 atoms): 1,985 s on 16 vCPUs (Intel Xeon)."]}